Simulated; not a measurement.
{"formula": "Zr5Ga4", "space_group": "P6_3/mcm", "property": "Raman spectrum", "method": {"name": "harmonic modes at Γ, from force constants by displacements in r²SCAN", "program": "The DFT code, with our own scripts for the modes and their symmetries", "known_error": "In our tests on 8 metals, half of 23 measured Raman lines were met within 2.1%, but three were 13 to 15% off."}, "notes": ["The lines' areas aren't calculated.", "The magnetic order has less symmetry than the atoms, and the modes are averaged over its domains, so any splitting that it causes is left out.", "Scattering by magnons is left out.", "The k-points can move a metal's low modes far: in our tests a denser mesh raised one by half in one metal, and made a large imaginary one real in another."], "caution": "Some of these results are doubtful; see the notes after them.", "values": {"lines_allowed_by_symmetry": 10, "strongest_line_cm-1": null, "strongest_line_percent_of_area": null, "strongest_line_efficiency_1e-9_per_cm_per_sr": null, "total_efficiency_1e-9_per_cm_per_sr": null, "lines": [{"frequency_cm-1": 44, "symmetry": "E1g", "kinetic_energy_and_motion": "Ga 53%, Zr 47%"}, {"frequency_cm-1": 89, "symmetry": "E2g", "kinetic_energy_and_motion": "Zr 59%, Ga 41%"}, {"frequency_cm-1": 117, "symmetry": "E2g", "kinetic_energy_and_motion": "Zr 82%, Ga 18%"}, {"frequency_cm-1": 125, "symmetry": "E1g", "kinetic_energy_and_motion": "Zr 99%"}, {"frequency_cm-1": 126, "symmetry": "A1g", "kinetic_energy_and_motion": "Zr 71%, Ga 29%"}, {"frequency_cm-1": 167, "symmetry": "E2g", "kinetic_energy_and_motion": "Zr 79%, Ga 21%"}, {"frequency_cm-1": 172, "symmetry": "E1g", "kinetic_energy_and_motion": "Zr 54%, Ga 46%"}, {"frequency_cm-1": 178, "symmetry": "E2g", "kinetic_energy_and_motion": "Ga 66%, Zr 34%"}, {"frequency_cm-1": 179, "symmetry": "A1g", "kinetic_energy_and_motion": "Ga 71%, Zr 29%"}, {"frequency_cm-1": 205, "symmetry": "E2g", "kinetic_energy_and_motion": "Ga 55%, Zr 45%"}], "optical_modes_by_where_symmetry_allows_them": {"Raman": "2A1g + 3E1g + 5E2g", "infrared": "3A2u + 5E1u", "neither Raman nor infrared": "3A2g + B1g + 4B1u + 2B2g + 2B2u + 4E2u"}}, "structure": {"cell": {"a": 8.378, "c": 5.759}, "sites": [["Zr", "4d", "1/3", "2/3", 0], ["Zr", "6g", 0.2746, 0, 0.25], ["Ga", "2b", 0, 0, 0], ["Ga", "6g", 0.6206, 0, 0.25]], "relaxed_in": "r²SCAN", "starting_structure": "a calculated one from the Materials Project"}, "ground_state": {"method": "r²SCAN", "program": "dft", "energy_above_hull_meV_per_atom": 49, "magnetic_order": "antiferromagnetic"}, "notes_on_the_results": {"notes": ["In r²SCAN the crystal has no gap, so any laser would be in resonance.", "Its harmonic spectrum, by frozen waves, has a mode of 23i cm⁻¹ at M, so the crystal may distort at 0 K, and all of this is for the undistorted structure. r²SCAN can invent an imaginary mode in a magnetic metal: in our test it gave a stable ferromagnet (hcp Co) a large one, in two programs.", "The remaining notes are on the crystal's structure and ground state.", "Only some starts reach its moments, and DFT often gives such a metal moments that the real one lacks, so this one's may not be real."]}, "run_times": {"this_property": ["r²SCAN finite-difference Γ-point phonons with their ground state (36 atoms, 180 k-points, spin-polarised): 6.8 h on 16 vCPUs (Intel Xeon)."]}}